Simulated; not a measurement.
{"formula": "SnGe3Te4", "space_group": "Pmn2_1", "property": "second-order optical susceptibility", "method": {"name": "r²SCAN perturbation theory to third order, for the electrons at low frequency with the ions held, on the structure from r²SCAN+rVV10", "program": "The DFT code, with our own scripts for the figures over directions", "known_error": "The error of these figures isn't known, since our tests against measurement counted no such run."}, "notes": ["The response has local fields but no excitons, and keeps r²SCAN's own gap, which is about 0.6 eV on its k-mesh, though a mesh can miss the band edges.", "Where a cation has a lone pair, as Pb, Bi and Sn can, r²SCAN can greatly overstate the polar distortion, as it did in PbTiO₃ and Sn₂P₂S₆.", "The values leave out spin–orbit coupling.", "The remaining notes are on the crystal's structure and ground state.", "Without spin–orbit coupling, a narrow gap in r²SCAN+rVV10 of a compound of Sb, Te, Hg or Tl can be too wide as well as too narrow."], "caution": "Some of these results are doubtful; see the notes after them.", "values": {"powder_d_pm_per_V": null, "largest_d_with_pump_and_harmonic_polarised_alike_pm_per_V": null}, "structure": {"cell": {"a": 12.126, "b": 6.128, "c": 6.145}, "sites": [["Sn", "2a", 0, 0.2387, 0], ["Ge", "2a", 0, 0.7777, 0.4872], ["Ge", "4b", 0.2495, 0.2838, 0.4846], ["Te", "2a", 0, 0.2435, 0.5167], ["Te", "2a", 0, 0.7458, 0.033], ["Te", "4b", 0.2435, 0.7411, 0.5326]], "relaxed_in": "r²SCAN+rVV10", "starting_structure": "a calculated one from the Alexandria database"}, "ground_state": {"method": "r²SCAN+rVV10", "program": "dft", "energy_above_hull_meV_per_atom": 41, "magnetic_order": "none"}, "notes_on_the_results": {"notes": ["This run failed a check, so its figures are only in these notes, as calculated, and aren't given as values. In r²SCAN+rVV10 the least direct gap is only 0.57 eV, under our limit of 0.7 eV, below which a response of third order depends strongly on the gap, and may not be converged.", "d = χ⁽²⁾/2 in pm/V, with x, y and z along a, b and c: d₃₃ = +1018, d₃₁ = −319, d₃₂ = −218, and symmetry gives the rest.", "Kurtz and Perry's root mean square over orientations, as for a powder, is 437 pm/V. With the pump and its harmonic polarised alike, d reaches 1018 pm/V, along c.", "The electrons' refractive index at low frequency is 7.370 for light polarised along a, 6.176 along b and 5.655 along c. Miller's ratio, the powder's d over the cube of the mean susceptibility of 40.5, is 0.007 pm/V. The run bounds its own numerical error at 4.05 pm/V in an entry of d.", "A vibration at Γ is imaginary, at 40i cm⁻¹, so in r²SCAN+rVV10 the crystal would distort, unless zero-point motion or heat holds it. The values are for the structure as it stands."]}, "run_times": {"this_property": ["r²SCAN DFPT Raman tensors and χ⁽²⁾ with their ground state (16 atoms, 32 k-points, 1,320-point k-mesh for the density and further k-points of its own for the field's response): 73 min on 32 vCPUs (AMD EPYC)."]}}